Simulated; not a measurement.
{"material": "amorphous Zr₀.₆Al₀.₄O₁.₈ on 4H-SiC", "family": "amorphous insulators on GaN and silicon carbide", "design": {"channel": "4H-SiC", "host": "Zr", "guest": "Al", "share": 0.4, "nitrogen": 0}, "what": "one cell of amorphous Zr₀.₆Al₀.₄O₁.₈", "formula": "Al16Zr24O72", "method": "Quenched from the melt with the learned potential PET-MAD, which also gave the vibrations, and relaxed with its cell in r²SCAN (our DFT code). The gap with vibrations is from one snapshot, so its difference from the gap at rest is noisy. A gap is at Γ. It passes over one filled level for every 20 anions, and up to as many empty ones that are spread over fewer than ten atoms. The optical permittivity is from r²SCAN in VASP.", "check_against_measurements": {"summary": "Barriers for holes were compared with 18 photoemission values from three groups, mostly of simple oxides on GaN. A change of insulator within one group's values was 0.63 eV off, against 1.03 eV for predicting no change, but among the metal oxides alone it was hardly better than predicting no change. Barriers for electrons failed the same check (1.6 eV off, no better than no change), and oxynitrides, the interface's own dipole and the other properties are unchecked.", "properties": {"barrier for holes": {"bar": "missed, with an error in a change of 0.63 eV, where 0.5 was allowed and predicting no change gives 1.03", "least_change_taken_as_resolved": "0.65 eV"}}, "failed": {"barrier for electrons": "an error in a change of 1.63 eV, against a bar of 0.50 and 1.60 for predicting no change"}}, "known_limit": "Against 12 measured cases on GaN and SiC, ten of this method's conduction edges were within about 0.8 eV, as often high as low. MgO's was about 3 eV too low, and that of an oxide of Al and Ti 1.5 eV too high. So a change in the barrier for electrons between insulators was no better than predicting none.", "caveats": ["By our own rule, a cell is partly crystallised if its cations' strongest Bragg peak is over half a perfect crystal's. Glassy ones have 0.15 to 0.4 of it, and some lie between.", "The hybrid's gaps of these glasses can miss those of real films by about 2 eV either way. Silica's is 9.9 eV against a measured 8.9 (Afanas'ev and Stesmans, 2000), and MgO's barriers on GaN are 2.3 eV for holes and 0.1 for electrons, against a measured 1.2 and 2.8 (Supardan and colleagues, 2019)."], "quench_ps": 13.8, "partly_crystallised": false, "density_g_cm3": 4.585, "optical_permittivity_zz": 3.843, "gap_ev": {"r2scan": 4.338, "hse06": 5.451, "dielectric_dependent_pbe0": 6.32, "dielectric_dependent_pbe0_with_vibrations": 5.887}, "cations": {"Al": {"anions_around": 4.438, "median_bond_angstrom": 1.79}, "Zr": {"anions_around": 6.667, "median_bond_angstrom": 2.149}}, "largest_force_left_ev_angstrom": 0.059, "structure_from_learned_potential": {"lattice_angstrom": [[11.11, 0.0, 0.0], [0.0, 11.11, 0.0], [0.0, 0.0, 11.11]], "sites_fractional": [["O", 0.1348, 0.3878, 0.5435], ["O", 0.4427, 0.7026, 0.291], ["O", 0.8374, 0.6494, 0.1588], ["Zr", 0.6619, 0.5795, 0.7997], ["O", 0.5068, 0.912, 0.9046], ["Zr", 0.2662, 0.2719, 0.4739], ["Zr", 0.9201, 0.7031, 0.7345], ["O", 0.2084, 0.9297, 0.013], ["Zr", 0.6212, 0.8832, 0.744], ["O", 0.3019, 0.8846, 0.2189], ["O", 0.3786, 0.0937, 0.1231], ["O", 0.1558, 0.1207, 0.174], ["O", 0.4726, 0.3026, 0.1154], ["O", 0.704, 0.8087, 0.3242], ["O", 0.9196, 0.2103, 0.2331], ["Zr", 0.4799, 0.3689, 0.2939], ["Al", 0.7593, 0.515, 0.196], ["Zr", 0.5504, 0.0953, 0.4563], ["O", 0.2047, 0.0107, 0.3794], ["Zr", 0.1592, 0.537, 0.1413], ["O", 0.5151, 0.5096, 0.6888], ["Al", 0.7514, 0.7466, 0.4624], ["Al", 0.0943, 0.0279, 0.0584], ["Zr", 0.5474, 0.8442, 0.2524], ["O", 0.0656, 0.5308, 0.3158], ["O", 0.561, 0.1858, 0.3035], ["O", 0.4638, 0.958, 0.3779], ["O", 0.249, 0.3586, 0.7565], ["Al", 0.9322, 0.6538, 0.0249], ["O", 0.6035, 0.0964, 0.7074], ["O", 0.0253, 0.942, 0.1796], ["O", 0.8155, 0.4091, 0.0934], ["Al", 0.2005, 0.8074, 0.1161], ["O", 0.1288, 0.3589, 0.1819], ["O", 0.7306, 0.0952, 0.5079], ["O", 0.3776, 0.6959, 0.524], ["Zr", 0.1369, 0.9678, 0.6707], ["O", 0.743, 0.7438, 0.7653], ["Al", 0.6328, 0.8972, 0.0157], ["O", 0.7642, 0.8641, 0.5696], ["O", 0.003, 0.3541, 0.7475], ["Al", 0.0406, 0.6474, 0.4247], ["O", 0.9448, 0.7749, 0.9162], ["O", 0.82, 0.4598, 0.3336], ["O", 0.3689, 0.4227, 0.4507], ["Zr", 0.7546, 0.4449, 0.5171], ["Zr", 0.3676, 0.0229, 0.9365], ["Al", 0.836, 0.2533, 0.1045], ["Al", 0.22, 0.2066, 0.7928], ["O", 0.862, 0.155, 0.7222], ["O", 0.5136, 0.1451, 0.9578], ["O", 0.0011, 0.8596, 0.6923], ["Zr", 0.9844, 0.364, 0.3233], ["O", 0.1478, 0.7453, 0.3656], ["Zr", 0.2736, 0.276, 0.1054], ["Zr", 0.3723, 0.4703, 0.8363], ["O", 0.5209, 0.5139, 0.9491], ["O", 0.9665, 0.0267, 0.9597], ["O", 0.2608, 0.8994, 0.7915], ["O", 0.9031, 0.3314, 0.4966], ["O", 0.6806, 0.3156, 0.6093], ["O", 0.3502, 0.1144, 0.776], ["O", 0.2419, 0.8711, 0.5669], ["O", 0.485, 0.9036, 0.6293], ["Zr", 0.5881, 0.3169, 0.9599], ["Al", 0.8463, 0.9846, 0.5072], ["O", 0.8082, 0.5898, 0.9247], ["O", 0.6585, 0.6278, 0.5039], ["O", 0.7923, 0.8756, 0.0934], ["O", 0.4364, 0.1973, 0.5528], ["O", 0.2755, 0.4328, 0.9933], ["Zr", 0.4866, 0.5518, 0.5201], ["O", 0.5921, 0.4267, 0.4232], ["Al", 0.9456, 0.1461, 0.8553], ["O", 0.5849, 0.9855, 0.1402], ["Zr", 0.1266, 0.4966, 0.6892], ["O", 0.897, 0.7124, 0.4038], ["O", 0.0591, 0.721, 0.1293], ["Zr", 0.3632, 0.7837, 0.6932], ["O", 0.7206, 0.3884, 0.8563], ["O", 0.2221, 0.1785, 0.9554], ["O", 0.5231, 0.7217, 0.7731], ["O", 0.5648, 0.7589, 0.0849], ["Zr", 0.0175, 0.2345, 0.6023], ["O", 0.2847, 0.6732, 0.0829], ["O", 0.6889, 0.2057, 0.0823], ["Al", 0.7269, 0.1759, 0.6507], ["O", 0.2777, 0.5999, 0.7447], ["Zr", 0.8929, 0.8149, 0.2337], ["O", 0.0812, 0.1246, 0.7776], ["O", 0.3256, 0.2269, 0.304], ["O", 0.8015, 0.5411, 0.6753], ["O", 0.0152, 0.5714, 0.8109], ["O", 0.0402, 0.6228, 0.582], ["Zr", 0.036, 0.0668, 0.3263], ["Al", 0.5419, 0.1408, 0.13], ["Zr", 0.4586, 0.606, 0.1224], ["Al", 0.2892, 0.0506, 0.248], ["O", 0.5974, 0.5045, 0.1965], ["Al", 0.4742, 0.1882, 0.7138], ["O", 0.0894, 0.229, 0.402], ["O", 0.1971, 0.1654, 0.6088], ["O", 0.3499, 0.4784, 0.2115], ["O", 0.9187, 0.2536, 0.9651], ["O", 0.8873, 0.9576, 0.3572], ["Zr", 0.9002, 0.431, 0.8961], ["Al", 0.8674, 0.9039, 0.9567], ["O", 0.4791, 0.3167, 0.809], ["O", 0.989, 0.0547, 0.5347], ["Zr", 0.2974, 0.8222, 0.4002], ["O", 0.7304, 0.9452, 0.8907], ["O", 0.0182, 0.5162, 0.0273]]}, "structure_after_r2scan": {"lattice_angstrom": [[10.972, -0.151, -0.131], [-0.151, 11.156, 0.371], [-0.131, 0.371, 11.179]], "sites_fractional": [["O", 0.1462, 0.3776, 0.5398], ["O", 0.492, 0.6503, 0.3063], ["O", 0.8504, 0.6517, 0.1469], ["Zr", 0.6449, 0.5905, 0.7965], ["O", 0.507, 0.9102, 0.9382], ["Zr", 0.2729, 0.27, 0.4725], ["Zr", 0.9042, 0.7502, 0.7434], ["O", 0.2202, 0.9306, 0.0212], ["Zr", 0.5945, 0.8957, 0.7783], ["O", 0.3097, 0.8211, 0.2345], ["O", 0.3872, 0.0817, 0.1374], ["O", 0.1718, 0.1242, 0.1842], ["O", 0.4825, 0.2915, 0.1243], ["O", 0.6297, 0.8607, 0.4068], ["O", 0.9297, 0.1931, 0.2175], ["Zr", 0.5063, 0.3497, 0.3043], ["Al", 0.7774, 0.5189, 0.2064], ["Zr", 0.5409, 0.0448, 0.4794], ["O", 0.1946, 0.9914, 0.3715], ["Zr", 0.1599, 0.5292, 0.1112], ["O", 0.4972, 0.5376, 0.6784], ["Al", 0.7382, 0.7565, 0.4671], ["Al", 0.116, 0.0422, 0.0605], ["Zr", 0.5099, 0.8352, 0.2708], ["O", 0.0693, 0.525, 0.2846], ["O", 0.5705, 0.1731, 0.317], ["O", 0.4209, 0.972, 0.3637], ["O", 0.2348, 0.3689, 0.7575], ["Al", 0.9356, 0.659, 0.0132], ["O", 0.5984, 0.0961, 0.7286], ["O", 0.0371, 0.9491, 0.1755], ["O", 0.8573, 0.3994, 0.1529], ["Al", 0.2214, 0.7898, 0.1023], ["O", 0.1308, 0.3553, 0.169], ["O", 0.7247, 0.0619, 0.5333], ["O", 0.3642, 0.7067, 0.4994], ["Zr", 0.1651, 0.9819, 0.6876], ["O", 0.7162, 0.7645, 0.7593], ["Al", 0.6424, 0.8964, 0.0452], ["O", 0.8333, 0.8304, 0.5708], ["O", 0.9849, 0.3708, 0.7209], ["Al", 0.9752, 0.6099, 0.3828], ["O", 0.9371, 0.7977, 0.9226], ["O", 0.8493, 0.4946, 0.3512], ["O", 0.3907, 0.415, 0.4466], ["Zr", 0.7712, 0.4466, 0.5322], ["Zr", 0.3755, 0.0269, 0.951], ["Al", 0.8469, 0.258, 0.0936], ["Al", 0.2244, 0.2231, 0.8191], ["O", 0.8683, 0.1496, 0.7212], ["O", 0.513, 0.1471, 0.9629], ["O", 0.0129, 0.8958, 0.7237], ["Zr", 0.9808, 0.3591, 0.3026], ["O", 0.0742, 0.7448, 0.3583], ["Zr", 0.2827, 0.2787, 0.1172], ["Zr", 0.3663, 0.4794, 0.8203], ["O", 0.516, 0.5158, 0.9428], ["O", 0.978, 0.0488, 0.9636], ["O", 0.2934, 0.8944, 0.7893], ["O", 0.8957, 0.3122, 0.4784], ["O", 0.6922, 0.3096, 0.6213], ["O", 0.3409, 0.1246, 0.7834], ["O", 0.2125, 0.8566, 0.5772], ["O", 0.4932, 0.9107, 0.6168], ["Zr", 0.5778, 0.3198, 0.964], ["Al", 0.8531, 0.9749, 0.5012], ["O", 0.8117, 0.6086, 0.9094], ["O", 0.6655, 0.6248, 0.5181], ["O", 0.8014, 0.8876, 0.1048], ["O", 0.4445, 0.181, 0.5533], ["O", 0.2776, 0.4244, 0.9851], ["Zr", 0.4916, 0.5656, 0.4859], ["O", 0.6164, 0.4323, 0.4226], ["Al", 0.9536, 0.1674, 0.8516], ["O", 0.5909, 0.9778, 0.1637], ["Zr", 0.1062, 0.5039, 0.6593], ["O", 0.8452, 0.7141, 0.3666], ["O", 0.0765, 0.7146, 0.1085], ["Zr", 0.3559, 0.7693, 0.6779], ["O", 0.7142, 0.4033, 0.8786], ["O", 0.2184, 0.1705, 0.9716], ["O", 0.4963, 0.7316, 0.7947], ["O", 0.5716, 0.7575, 0.113], ["Zr", 0.0206, 0.2295, 0.5866], ["O", 0.3026, 0.66, 0.0671], ["O", 0.6947, 0.2133, 0.083], ["Al", 0.7272, 0.1628, 0.6545], ["O", 0.2617, 0.6058, 0.7241], ["Zr", 0.9187, 0.8158, 0.2284], ["O", 0.0894, 0.1526, 0.7715], ["O", 0.3354, 0.2229, 0.311], ["O", 0.786, 0.5342, 0.6963], ["O", 0.0086, 0.6057, 0.7687], ["O", 0.9879, 0.5663, 0.5339], ["Zr", 0.0303, 0.0706, 0.3193], ["Al", 0.5548, 0.135, 0.1518], ["Zr", 0.4767, 0.5903, 0.1249], ["Al", 0.3069, 0.0631, 0.2742], ["O", 0.6212, 0.4826, 0.1836], ["Al", 0.4738, 0.1943, 0.713], ["O", 0.096, 0.2322, 0.3897], ["O", 0.1999, 0.1434, 0.5858], ["O", 0.3673, 0.4573, 0.2044], ["O", 0.9154, 0.2779, 0.9485], ["O", 0.883, 0.9517, 0.3487], ["Zr", 0.8934, 0.455, 0.8545], ["Al", 0.8729, 0.9267, 0.9673], ["O", 0.4722, 0.3237, 0.8016], ["O", 0.9856, 0.0619, 0.5177], ["Zr", 0.2315, 0.8148, 0.4038], ["O", 0.7275, 0.9491, 0.9043], ["O", 0.0184, 0.524, 0.9928]]}, "run_times": ["r²SCAN and HSE06 on the channel's crystal in our DFT code (8 atoms): 8 s on 16 vCPUs (Intel Xeon).", "melt, quench and vibrations of the glass with PET-MAD, 6 runs (112 atoms): 2,454 to 3,212 s each on 4 vCPUs (AMD EPYC).", "r²SCAN relaxation of the glass in our DFT code, 6 runs (112 atoms): 98 to 473 s each on 16 vCPUs (AMD EPYC, Intel Xeon).", "levels of the glass in our DFT code, once with HSE06 and twice with dielectric-dependent PBE0, 6 runs (112 atoms): 279 to 484 s each on 16 vCPUs (AMD EPYC, Intel Xeon).", "melt and quench of the insulator on the channel with PET-MAD, 10 runs (278 atoms): 1,175 to 3,281 s each on 16 vCPUs (AMD EPYC, Intel Xeon).", "r²SCAN relaxation of the stack in our DFT code, 10 runs (374 atoms): 157 to 358 s each on 16 vCPUs (AMD EPYC, Intel Xeon)."]}